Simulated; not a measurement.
{"formula": "MnB2", "space_group": "P6/mmm", "property": "relaxed structure and ground state", "method": {"name": "r²SCAN", "program": "ABINIT 10.8.3", "in_general": "The crystal is relaxed with density functional theory in ABINIT, a plane-wave PAW code, using r²SCAN, a meta-GGA functional, with spin. DFT starts from a learned potential's guess (PET-MAD or PET-OMat) where that lies near the starting structure, and from the starting structure too where the guess goes far. A few collinear magnetic orders are tried wherever a moment survives, and the relaxation keeps the starting symmetry unless such an order lowers it. All this is at 0 K, for perfectly ordered crystals, without zero-point energy, spin–orbit coupling, a Hubbard U or long-range dispersion forces. ABINIT's PAW files are the JTH set, which was made with PBE.", "caveats": ["In our tests r²SCAN made most magnetic metals' net moments too large, a few by over half. A weak moment can be several times too large, and even a large one may not be real."]}, "notes": ["In our tests r²SCAN made most magnetic metals' net moments too large, a few by over half. A weak moment can be several times too large, and even a large one may not be real."], "structure": {"cell": {"a": 3.008, "c": 3.027}, "sites": [["Mn", "1a", 0, 0, 0], ["B", "2d", "1/3", "2/3", 0.5]], "relaxed_in": "r²SCAN", "starting_structure": "a measured one from the Crystallography Open Database", "before_relaxation": {"space_group": "P6/mmm", "cell": {"a": 3.007, "c": 3.037}, "sites": [["Mn", "1a", 0, 0, 0], ["B", "2d", "1/3", "2/3", 0.5]]}}, "values": {"volume_Å3_per_atom": 7.91, "density_g_per_cm3": 5.36, "formation_energy_eV_per_atom": -0.331, "band_gap_eV": 0.0, "magnetic_order": "antiferromagnetic", "net_spin_moment_μB_per_formula_unit": 0.0, "largest_atomic_spin_moment_μB": 2.92}, "measured": ["Measured at an unlisted temperature: a = 3.007 Å and c = 3.037 Å (Acta Chemica Scandinavica, 1960; COD 9015638). The relaxed volume is 0.3% smaller."], "notes_on_the_results": {"notes": ["Relaxed MnB₂: space group P6/mmm, 3 atoms in the primitive cell, 7.91 Å³ per atom, 5.36 g/cm³", "Neighbours: Mn has 12 B at 2.30 Å and 8 Mn (6 at 3.01 and 2 at 3.03 Å). B has 3 B at 1.74 Å and 6 Mn at 2.30 Å.", "Formation energy: −0.331 eV per atom, from antiferromagnetic δ-Mn (space group Im-3m, lower in r²SCAN than its usual form) and α-rhombohedral B (space group R-3m).", "Magnetism: antiferromagnetic, with no net moment. Spins are parallel out to 3.01 Å, and opposed in all of the Mn–Mn pairs at 3.03 Å and in all at 4.27 Å. The spins form alternating (001) layers, 3.0 Å apart. The moments within atomic spheres, whose radii are about 0.4 of each atom's shortest bond and so grow with it, are Mn ±2.92 μB.", "This is the lowest state found from nine collinear starts. On the structure relaxed from parallel spins, rougher runs with fewer k-points give the states these energies in meV per Mn, by the share of Mn–Mn pairs that are opposed: this order (none at 2.99 Å, all at 3.10 Å and none at 5.18 Å), −189; 1/3 at 2.99 Å, all at 3.10 Å and 2/3 at 5.18 Å, −71; none at 2.99 Å, half at 3.10 Å and none at 5.18 Å, −68; parallel, 0. With each relaxed and with the full k-points, this state lies 210 meV per Mn below parallel spins. The list leaves out further states, from +92 up.", "Band gap (r²SCAN): none, as the valence and conduction bands overlap, by at least 0.57 eV. The density of states at the Fermi level, averaged over about 0.1 eV, is 0.07 per eV per atom."]}, "run_times": {"this_calculation": ["ABINIT, r²SCAN single point, 14 runs: from 36 s (3 atoms, 252 k-points, spin-polarised, light settings) to 7.1 min (12 atoms, 360 k-points, spin-polarised, light settings) on 16 vCPUs, summing to 41 min.", "The learned potential PET-OMat, finite-difference Hessian to precondition DFT's relaxation, 7 runs: from 8 s to 9 s (both of those: 6 atoms) on 4 vCPUs, summing to 61 s.", "ABINIT, r²SCAN relaxation, 7 runs (spin-polarised): from 79 s (3 atoms, 10×10×10 k-mesh, 2 steps) to 14 min (12 atoms, 224 k-points, 5 steps) on 16 vCPUs, summing to 36 min.", "ABINIT, r²SCAN single point with band energies (6 atoms, 1,183 k-points, bands at 918 k-points, spin-polarised): 6.8 min on 16 vCPUs (AMD EPYC).", "Together these used 23 vCPU-hours."]}}